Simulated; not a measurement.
{"what": "The passage of one H₂ molecule from the gas through graphene with a divacancy.", "series": ["Gases through graphene with a divacancy (the gas changes)", "H₂ through openings in graphene (the opening changes)", "H₂ through sheets with a divacancy (the sheet changes)"], "method": "Plane-wave PAW DFT in VASP 6.6.1, with Gaussian smearing of 0.05 eV, and a correction of the energy for the cell's dipole. Structures, and every value that names no other method, are from r²SCAN+rVV10 on a shifted 2×2 k-mesh, at its own lattice constant. Structures, paths and vibrations are on quicker settings (450 eV, coarser grids and softer datasets), and the values under energies are single points at 500 eV. At each minimum and top the next lower total moment was tried too. So was the next higher, if the free guest and the empty sheet have that much, if moments were opposed, or if the gap for turning a spin was under 1.2 eV. Where a low-lying state had two or more unpaired electrons on separate atoms, one start with those opposed was tried as well. The values of HSE06+D3(BJ), rev-vdW-DF2, RPBE+D3(0) are single points at those structures, from r²SCAN+rVV10's lowest spin state and any of another total within 0.4 eV, and not their own minima or saddles. D3 is added by the library dftd3, with no three-body term. Each value under energies includes the change that r²SCAN+rVV10 gave on a shifted 4×4 k-mesh. The periodic cell is neutral, with one guest, and the sheet free-standing, with no substrate or field. Spin is collinear, with no spin–orbit coupling. Energies are static, with no zero-point or thermal terms, except where they say so.", "search": "The learned potential PET-MAD-S 1.6 proposed the structures. It relaxed the gas from 36 random places and turns within the sheet, each at a fixed height and within 2.1 Å of the defect's middle, and from ten above it. From 1 of the lowest of those in which the gas and the sheet stayed whole, it pulled the gas out to both sides, which gave 1 whole way through. r²SCAN+rVV10 followed the lowest from end to end, by our own optimiser: each image was relaxed across the path, with a spring to its proposed place, and the saddles of any highest humps were then converged with no spring. A saddle's order was tested only in the gas's own vibrations. Minima were relaxed in r²SCAN+rVV10 with every atom free and the cell fixed. No way was tried on which the gas comes out in pieces or changes atoms with the sheet, and reactions weren't searched for, so a lower route or minimum may exist.", "lab_check": "This kind missed four of its five marks against measurements, in r²SCAN+rVV10, one of them only for want of two rates. The barriers out of bilayer silica's cage for Ar, Kr and Xe are 1% under, 11% over and 22% over those that we infer from release temperatures on Ru (Zhong et al., Adv. Funct. Mater. 29, 1806583), so their rise from Ar to Xe is 57% too steep. Ten wells on graphene are 19% deeper in all than values scaled from graphite's, and neon's twice as deep. Three wells' heights are within 4%. Of twelve measured limits on rates through perfect sheets, ten are met, and for two we have no rate. We found no measured barrier for a known vacancy, boundary or hole, so those are unchecked.", "known_errors": "The search can miss a lower path or minimum. Eight random cases were searched again, harder and from another seed: seven gave the same within 2 meV, and one a top 16% higher. In cells 1.8 times as large, three cases on graphene and h-BN had tops and wells within 7%. The other functionals are at the main one's lattice constant, so part of their spread is strain. In graphene and h-BN, RPBE gains about 0.8 eV for each Å by which the sheet's bonds lengthen in all, which can be most of a low barrier, and rev-vdW-DF2 a third of that. On the chalcogenides that turns the relaxations' noise into up to 0.01 eV, or all of helium's well. ", "definitions": "Energies count from the free, relaxed gas and the empty sheet, unless they say otherwise. The path runs from above the sheet to below it. A height is that of the gas's centre of mass over the sheet's middle plane, as that lies about the opening. A well is a minimum in which the gas is whole, and none of its atoms lies within 1.2 times their covalent radii's sum of one of the sheet's. A minimum that fails that test counts as bonded, but for a noble gas's. The energy that is simply called the well's is that of the lowest before the path's first hump, or where the faces are alike, of any deeper one after its last, whose mirror image would come first. One within the opening is any between the first and last humps, and can lie outside the sheet. The contacts are the shortest, and the tightest for the atoms' covalent radii, and needn't be whole shells. An element's widening is the mean move, away from the gas and within the sheet's plane, of its atom that is nearest to the gas and any up to 0.3 Å further. A tilt is the angle of the molecule's axis from the upward normal.", "empty_sheet": {"cell": "C70", "lattice_constant_A": 2.456, "faces_are_alike": true, "widest_straight_channel_radius_to_the_nuclei_A": 1.77, "buckling_A": 0.0, "cell_moment_muB": 0, "about": "It was relaxed from the lowest form that an earlier search, in our DFT code, had found from starts near the plain cut. One whose atoms have hopped to other sites could be lower.", "largest_move_as_the_opening_relaxed_A": 0.34}, "free_gas": {"bonds_A": ["H–H 0.742"], "moment_muB": 0}, "outcome": "The search met a minimum in which the gas has broken, 2.47 eV under the free gas in r²SCAN+rVV10, which includes any change in the sheet's own form. The barrier to that wasn't calculated.", "energies": {"top_over_the_free_gas_eV": {"r²SCAN+rVV10": 4.33, "HSE06+D3(BJ)": 4.18, "rev-vdW-DF2": 4.33, "RPBE+D3(0)": 4.49}, "well_over_the_free_gas_eV": {"r²SCAN+rVV10": -0.051, "HSE06+D3(BJ)": -0.062, "rev-vdW-DF2": -0.056, "RPBE+D3(0)": -0.058}, "bonded_minimum_over_the_free_gas_eV": {"r²SCAN+rVV10": -2.47, "HSE06+D3(BJ)": -2.61, "rev-vdW-DF2": -2.1, "RPBE+D3(0)": -2.0}, "top_over_the_well_eV": {"r²SCAN+rVV10": 4.38, "HSE06+D3(BJ)": 4.24, "rev-vdW-DF2": 4.39, "RPBE+D3(0)": 4.55}}, "agreement": {"top_over_the_free_gas": "The 4 functionals span 0.31 eV (7% of r²SCAN+rVV10's value), and agree on the sign.", "well_over_the_free_gas": "The 4 functionals span 0.011 eV (22% of r²SCAN+rVV10's value), and agree on the sign."}, "the_gas's_vibrations_per_cm": {"about": "Harmonic, with the sheet held still, and negative where imaginary. Those under about 100 are within the noise.", "free": [4417], "at_the_top": [855, 1066, 1162, 1856, 4678], "along_the_path": -1002}, "what_zero_point_energy_would_add_to_the_top_eV": 0.322, "rates": {"about": "Passages a second through one opening, from the gas at 1 bar, by harmonic transition-state theory with no tunnelling: the prefactor times exp(−top/kT). The prefactor has the ideal gas's free energy, and its vibrations and zero-point energy, free and at the top, with the sheet held still and soft or imaginary modes taken as at least 50 cm⁻¹. It counts one saddle, however many alike there are, and assumes that the opening is empty, so it's rough, by a factor of ten or more. A method whose rate would exceed that at which the gas arrives at the channel is left out.", "at_25_C": {"the_gas's_entropy_J_per_mol_K": 130, "log10_of_arrivals_per_s": 9.0, "log10_of_the_prefactor_per_s": 2.1, "log10_of_the_rate_per_s": {"r²SCAN+rVV10": -71.1, "HSE06+D3(BJ)": -68.6, "rev-vdW-DF2": -71.1, "RPBE+D3(0)": -73.8}, "spread_in_decades": 5.2}, "at_400_C": {"the_gas's_entropy_J_per_mol_K": 154, "log10_of_arrivals_per_s": 8.8, "log10_of_the_prefactor_per_s": 4.4, "log10_of_the_rate_per_s": {"r²SCAN+rVV10": -28.0, "HSE06+D3(BJ)": -26.9, "rev-vdW-DF2": -28.0, "RPBE+D3(0)": -29.2}, "spread_in_decades": 2.3}}, "well_before_the_top": {"height_A": 2.77, "from_the_axis_A": 0.04, "tilt_degrees": 82, "own_bonds_A": ["H–H 0.744"], "closest_contacts_A": ["H to C 3.06", "H to C 3.09", "H to C 3.18", "H to C 3.19", "H to C 3.43", "H to C 3.43"], "bader_charge_e": 0.0, "largest_move_of_a_sheet_atom_A": 0.0, "cell_moment_muB": 0}, "bonded_minimum": {"height_A": 0.0, "from_the_axis_A": 0.98, "tilt_degrees": 25, "own_bonds_A": ["H–H 1.867"], "closest_contacts_A": ["H to C 1.08", "H to C 1.08"], "bader_charge_e": 0.16, "largest_move_of_a_sheet_atom_A": 0.6, "sheet_bonds_opened": ["C–C from 1.80 to 2.71 Å"], "cell_moment_muB": 0}, "top_of_the_path": {"height_A": 0.0, "from_the_axis_A": 0.0, "tilt_degrees": 1, "own_bonds_A": ["H–H 0.713"], "closest_contacts_A": ["H to C 1.90", "H to C 1.90", "H to C 1.90", "H to C 1.90", "H to C 1.90", "H to C 1.90"], "bader_charge_e": -0.03, "widening_A": {"C": 0.09}, "largest_move_of_a_sheet_atom_A": 0.11, "cell_moment_muB": 0, "energy_of_deforming_the_sheet_alone_eV": 0.56}, "path": {"about": "In r²SCAN+rVV10 on the quicker settings and the coarser mesh, with the smearing's entropy. Here energies count from the first image, in which the gas is already near the sheet, at about -0.04 eV from the free gas. The images include the saddles that were climbed. The others are only roughly relaxed, on springs, and can lie a few per cent over those. Of two humps that mirror each other only one was climbed.", "images_height_A": [3.22, 2.71, 2.21, 1.76, 1.3, 0.78, 0.0, -0.79, -1.31, -1.76, -2.22, -2.71, -3.22], "images_eV": [0.0, -0.01, 0.05, 0.34, 1.09, 2.47, 4.37, 2.45, 1.07, 0.34, 0.04, -0.01, 0.0], "images_tilt_degrees": [81, 82, 75, 38, 2, 23, 1, 25, 6, 38, 72, 86, 86], "saddles": [{"height_A": 0.0, "eV": 4.37}]}, "structures": {"about": "Cartesian positions in Å, from r²SCAN+rVV10, of the guest and then of 24 of the sheet's atoms about its way.", "cell": [[14.737, 0.0, 0.0], [-7.368, 12.762, 0.0], [0.0, 0.0, 14.0]], "empty": ["C -1.94 2.46 0.00", "C -0.87 1.54 0.00", "C -1.89 3.87 0.00", "C 1.89 -3.87 0.00", "C 0.87 -1.54 0.00", "C 1.94 -2.46 0.00", "C 1.77 0.02 0.00", "C 3.10 -0.45 0.00", "C 0.43 2.20 0.00", "C 1.69 1.47 0.00", "C 0.53 3.72 0.00", "C 3.20 -1.85 0.00", "C 4.29 0.30 0.00", "C 2.95 2.32 0.00", "C -4.29 -0.30 0.00", "C -4.24 -1.71 0.00", "C -2.95 -2.32 0.00", "C -3.10 0.45 0.00", "C -1.77 -0.02 0.00", "C -3.20 1.85 0.00", "C -0.53 -3.72 0.00", "C 0.64 -4.52 0.00", "C -1.69 -1.47 0.00", "C -0.43 -2.20 0.00"], "well_before_the_top": ["H 0.29 -0.19 2.82", "H -0.36 0.15 2.71", "C -1.94 2.46 0.00", "C -0.87 1.54 0.00", "C -1.89 3.87 0.00", "C 1.89 -3.87 0.00", "C 0.87 -1.54 0.00", "C 1.94 -2.46 0.00", "C 1.77 0.02 0.00", "C 3.10 -0.45 0.00", "C 0.43 2.20 0.00", "C 1.69 1.47 0.00", "C 0.53 3.72 0.00", "C 3.20 -1.85 0.00", "C 4.29 0.30 0.00", "C 2.95 2.32 0.00", "C -4.29 -0.30 0.00", "C -4.24 -1.71 0.00", "C -2.95 -2.32 0.00", "C -3.10 0.45 0.00", "C -1.77 -0.02 0.00", "C -3.20 1.85 0.00", "C -0.53 -3.72 0.00", "C 0.64 -4.52 0.00", "C -1.69 -1.48 0.00", "C -0.43 -2.20 0.00"], "bonded_minimum": ["H -0.65 0.84 -0.84", "H -1.05 0.14 0.84", "C -1.87 2.50 -0.19", "C -0.66 1.85 -0.47", "C -1.86 3.91 -0.08", "C 1.86 -3.87 0.04", "C 0.75 -1.62 0.05", "C 1.88 -2.45 0.03", "C 1.78 0.16 -0.05", "C 3.06 -0.40 -0.03", "C 0.57 2.44 -0.24", "C 1.75 1.61 -0.14", "C 0.60 3.87 -0.09", "C 3.13 -1.81 0.00", "C 4.28 0.33 -0.04", "C 3.01 2.39 -0.07", "C -4.31 -0.35 0.08", "C -4.29 -1.76 0.08", "C -3.05 -2.46 0.09", "C -3.09 0.37 0.19", "C -1.93 -0.36 0.47", "C -3.09 1.78 0.00", "C -0.56 -3.80 0.07", "C 0.63 -4.57 0.04", "C -1.83 -1.72 0.24", "C -0.52 -2.33 0.14"], "top_of_the_path": ["H 0.00 0.00 0.36", "H 0.00 0.00 -0.35", "C -2.01 2.51 0.01", "C -0.97 1.59 0.01", "C -1.92 3.90 0.01", "C 1.92 -3.90 -0.01", "C 0.97 -1.59 -0.01", "C 2.01 -2.51 -0.01", "C 1.86 -0.04 -0.01", "C 3.17 -0.48 -0.01", "C 0.40 2.18 0.00", "C 1.69 1.43 0.00", "C 0.52 3.70 0.01", "C 3.25 -1.88 -0.01", "C 4.33 0.29 -0.01", "C 2.95 2.30 0.00", "C -4.33 -0.29 0.01", "C -4.24 -1.70 0.01", "C -2.95 -2.30 0.00", "C -3.17 0.48 0.01", "C -1.86 0.04 0.01", "C -3.25 1.88 0.01", "C -0.52 -3.70 0.00", "C 0.65 -4.52 0.00", "C -1.69 -1.43 0.00", "C -0.40 -2.18 0.00"]}, "run_times": ["r²SCAN+rVV10 relaxations of the perfect sheet's unit in VASP, at eight lattice constants (2 atoms): 292 s on 8 vCPUs (AMD EPYC).", "r²SCAN+rVV10 relaxation in VASP, with any trials of other spin states, 6 runs (70 to 72 atoms): 511 to 2,352 s each on 16 vCPUs (AMD EPYC, Intel Xeon).", "r²SCAN+rVV10 relaxation in VASP, with any trials of other spin states (2 atoms): 126 s on 8 vCPUs (AMD EPYC).", "a search for resting places and paths, by the learned potential PET-MAD-S 1.6 (72 atoms): 459 s on 8 vCPUs (AMD EPYC).", "r²SCAN+rVV10 relaxation of one image across its path, in VASP, 14 runs (72 atoms): 344 to 1,119 s each on 16 vCPUs (AMD EPYC, Intel Xeon).", "r²SCAN+rVV10 search for a saddle in VASP, with the guest's vibrations and any trials of other spin states there (72 atoms): 2,250 s on 16 vCPUs (Intel Xeon).", "single points in VASP, with any trials of other spin states, by r²SCAN+rVV10, rev-vdW-DF2, RPBE+D3(0), 4 runs (70 to 72 atoms): 2,053 to 5,255 s each on 16 vCPUs (AMD EPYC).", "single points in VASP, with any trials of other spin states, by r²SCAN+rVV10, HSE06+D3(BJ), 4 runs (70 to 72 atoms): 1,356 to 2,576 s each on 32 vCPUs (AMD EPYC, Intel Xeon).", "single points in VASP, with any trials of other spin states, by r²SCAN+rVV10 (70 atoms): 1,151 s on 16 vCPUs (AMD EPYC).", "the guest's vibrations by finite differences, in r²SCAN+rVV10, in VASP (2 atoms): 444 s on 8 vCPUs (Intel Xeon).", "single points in VASP, with any trials of other spin states, by r²SCAN+rVV10, rev-vdW-DF2, RPBE+D3(0) (2 atoms): 145 s on 8 vCPUs (Intel Xeon).", "single points in VASP, with any trials of other spin states, by r²SCAN+rVV10, HSE06+D3(BJ) (2 atoms): 103 s on 8 vCPUs (Intel Xeon).", "single points in VASP, with any trials of other spin states, by r²SCAN+rVV10 (2 atoms): 59 s on 8 vCPUs (Intel Xeon)."]}